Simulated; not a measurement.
{"formula": "CrPd4Au", "space_group": "C2/m", "property": "electric field gradients and quadrupole couplings", "method": {"name": "r²SCAN", "program": "our DFT code", "known_error": "These runs use our DFT code's usual PAW data, as the ground state did."}, "notes": ["The gradients are for atoms at rest. Vzz is the tensor's principal value of largest size. A coupling is the size of eQVzz/h, for the isotope's tabulated quadrupole moment Q (Stone, IAEA, INDC(NDS)-0833, 2021). A site's number counts its element's sites in the structure's order.", "Spin–orbit coupling is left out, which can move the gradients at and beside Au. In our tests it moved some heavy elements' by next to nothing, and Bi's in Bi₂Se₃ by over half.", "The gradients are those of the magnetic state, whose order, uneven filling of the orbitals or slight distortion can give a site a gradient or an asymmetry that the structure's symmetry forbids. Where it makes a site's atoms differ, the largest is given. An NQR line leaves out the hyperfine field of that order, which would split it.", "The remaining notes are on the crystal's structure and ground state.", "r²SCAN puts the magnetic metals Cr, Fe and Co too low in energy beside many of their compounds, so one that has been made can seem unstable, most of all where that element is among its competing phases.", "r²SCAN can give a metal moments that are too large, or that the real one lacks, and can choose the wrong order."], "caution": "Some of these results are doubtful; see the notes after them.", "values": {"sites": {"Cr": {"Vzz_1e21_V_per_m2": 1.51, "asymmetry": 0.42, "isotope": "53Cr", "quadrupole_coupling_size_MHz": 5.46, "highest_NQR_line_MHz": 2.81}, "Pd1": {"Vzz_1e21_V_per_m2": -3.21, "asymmetry": 0.51, "isotope": "105Pd", "quadrupole_coupling_size_MHz": 51.2, "highest_NQR_line_MHz": 14.7}, "Pd2": {"Vzz_1e21_V_per_m2": 3.57, "asymmetry": 0.28, "isotope": "105Pd", "quadrupole_coupling_size_MHz": 57.0, "highest_NQR_line_MHz": 16.8}, "Au": {"Vzz_1e21_V_per_m2": 7.32, "asymmetry": 0.4, "Vzz_axis": "towards a neighbouring Cr", "isotope": "197Au", "quadrupole_coupling_size_MHz": 96.8, "highest_NQR_line_MHz": 49.7}}}, "structure": {"cell": {"a": 4.805, "b": 8.383, "c": 4.797, "beta": 108.63}, "sites": [["Cr", "2a", 0, 0, 0], ["Pd", "4g", 0, 0.3329, 0], ["Pd", "4h", 0, 0.1648, 0.5], ["Au", "2d", 0, 0.5, 0.5]], "relaxed_in": "r²SCAN", "starting_structure": "a calculated one from the Alexandria database"}, "ground_state": {"method": "r²SCAN", "program": "our DFT code", "energy_above_hull_meV_per_atom": 22, "magnetic_order": "antiferromagnetic"}, "notes_on_the_results": {"notes": ["By Löwdin's projections in our DFT code, Au's d orbitals hold 9.68 electrons, and dxy + dx²−y² − (dxz + dyz)/2 − dz² is +0.02, with z along the axis of Vzz. These counts move charge from anions to cations, so they compare only between sites with like neighbours, and to about 0.03 electron. A positive imbalance makes Vzz more positive, but uneven p orbitals, which aren't counted, often outweigh it.", "The gradient at Pd1 and Pd2 is what is left of large parts that cancel. In our repeats of gradients over 0.3 × 10²¹ V/m² that passed our other checks, our DFT code's and VASP's sizes differed by over a quarter at 3 of 36 sites of Pd.", "The gradient at Au is less sure than the known error says. Those of linear gold(I) were 11 to 38% too small, and those of square-planar gold(III) up to 1.9 mm/s off, most of all where the measured one is near zero.", "At Cr, Pd1 and Pd2, a coarser mesh of k-points may change the gradient by up to a quarter, or by 0.04 × 10²¹ V/m² where it is small."]}, "run_times": {"this_property": ["Our DFT code, r²SCAN single point with electric field gradients (12 atoms, 1,100 k-points, spin-polarised): 1.7 min on 16 vCPUs (Intel Xeon).", "Our DFT code, r²SCAN single point with electric field gradients on a coarser k-mesh as a check (12 atoms, 512 k-points, spin-polarised): 66 s on 16 vCPUs (Intel Xeon).", "Our DFT code, r²SCAN single point (12 atoms, 512 k-points, spin-polarised): 43 s on 16 vCPUs (AMD EPYC).", "Together these used 56 vCPU-minutes."]}}